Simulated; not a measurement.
{"formula": "Ti4RhN2", "space_group": "Cmcm", "property": "orbital make-up of the electronic states", "method": {"name": "r²SCAN, with Löwdin's projections of the states", "program": "our DFT code", "known_error": "In our tests on 61 crystals, our DFT code and VASP agreed within 0.05 eV on a centre and 1 point on a share nine times in ten, but another choice of orbitals often changes a share by 10 to 60% of itself, and typically moves a centre by 0.1 eV, or by 0.3 for an early metal's d and 0.7 for a metal's p."}, "notes": ["Our DFT code projects the states on free atoms' orbitals, made orthogonal by Löwdin's method, and our own script averages over energy, so counts and shares are approximate.", "A shell's centre is the mean energy of the middle 80% of its filled states, over all its element's atoms, and its marks are the means around their 10% and 90% points. Its count includes its share of the bonds, so a formally empty shell has one too.", "What a shell has below the lowest energy that is counted, as in the 2s bands of N, O and F, is left out, so its count can be short.", "Energies are from the Fermi level, and states are counted down to −12 eV. A shell may have gaps between its marks, so its centre is a mean and needn't be a level. Weight in a distant band can pull a mark far out, and the centre too.", "Densities of states are of both spins, and are converged to about 5%, except beside narrow peaks and in dips. Those at the Fermi level are averaged over about 0.1 eV, so beside a steep edge they take in its tail.", "The rest of the states lies in shells that aren't named, such as most elements' outer s, or in no orbital, as between the atoms. Most metals' empty p shells aren't projected on, so their neighbours' counts and shares take in part of that weight."], "structure": {"cell": {"a": 3.017, "b": 10.379, "c": 10.971}, "sites": [["Ti", "4a", 0, 0, 0], ["Ti", "4c", 0, 0.4176, 0.25], ["Ti", "8f", 0, 0.2632, 0.6054], ["Rh", "4c", 0, 0.1072, 0.25], ["N", "8f", 0, 0.3662, 0.0589]], "relaxed_in": "r²SCAN", "starting_structure": "a calculated one from the Alexandria database"}, "values": {"filled_shells": {"Ti 3d": {"electrons_per_atom": 2.7, "centre_eV": -2.55, "lower_mark_eV": -5.6, "upper_mark_eV": -0.4}, "Rh 4d": {"electrons_per_atom": 8.2, "centre_eV": -3.38, "lower_mark_eV": -4.5, "upper_mark_eV": -2.2}, "N 2p": {"electrons_per_atom": 4.2, "centre_eV": -5.22, "lower_mark_eV": -6.4, "upper_mark_eV": -3.6}}, "states_at_the_fermi_level_per_eV_per_atom": 0.41, "mean_states_per_eV_per_atom_in_ranges_from_the_fermi_level": {"−1.5 to 0 eV": 0.65, "−0.3 to 0 eV": 0.49, "0 to 0.3 eV": 0.45, "0 to 1.5 eV": 0.66}, "shares_at_the_fermi_level_percent": {"Ti 3d": 78, "Rh 4d": 12, "N 2p": 4, "the rest": 6}, "states_at_the_fermi_level_per_eV_per_atom_of_its_element": {"Ti 3d": 0.57, "Rh 4d": 0.33, "N 2p": 0.052}}, "ground_state": {"method": "r²SCAN", "program": "our DFT code", "energy_above_hull_meV_per_atom": 31, "magnetic_order": "none"}, "notes_on_the_results": {"notes": ["Within 1.5 eV of the Fermi level the density of states, per eV and atom and averaged over about 0.1 eV, is highest (1.20) at the upper end of that range. Within 1.5 eV of the Fermi level it is lowest (0.40) at +0.05 eV."]}, "run_times": {"this_property": ["Our DFT code, r²SCAN single point with density of states (14 atoms, 576 k-points, 3,174-point k-mesh for the density of states): 76 s on 16 vCPUs (AMD EPYC)."]}}